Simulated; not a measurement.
{"formula": "AgCuAl2Te4", "space_group": "I-4", "property": "Bader charges", "method": {"name": "r²SCAN+rVV10, with Bader's analysis of the density", "program": "our DFT code", "known_error": "In our tests on over 100 crystals, our DFT code's and VASP's mean charges of an element differed by 0.01 e in the median, and by about 0.3 e at most, in perchlorates, where our DFT code's match a calculation with all the electrons."}, "notes": ["A Bader charge is not an oxidation state: in a salt it's usually smaller, and in an alloy it also counts how the atoms share the space.", "Our own script averages the atoms' charges, and gives any maximum of the density on a bond between two like atoms of a non-metal or metalloid to those atoms.", "The values leave out spin–orbit coupling.", "The remaining notes are on the crystal's structure and ground state.", "r²SCAN+rVV10 puts Cu's and Ag's filled d levels too high, so such a compound's gap is typically 0.6 to 1.1 eV too narrow, and can close.", "With spin–orbit coupling a gap in r²SCAN+rVV10 is usually too narrow, so it needn't be nearer the real one than the gap without."], "values": {"mean_charges_e": {"Ag": 0.12, "Cu": 0.24, "Al": 1.98, "Te": -1.08}, "mean_basin_volumes_Å3": {"Ag": 24.4, "Cu": 17.1, "Al": 8.6, "Te": 42.5}}, "structure": {"cell": {"a": 6.161, "c": 12.047}, "sites": [["Ag", "2a", 0, 0, 0], ["Cu", "2c", 0, 0.5, 0.25], ["Al", "2b", 0, 0, 0.5], ["Al", "2d", 0, 0.5, 0.75], ["Te", "8g", 0.2372, 0.2445, 0.3693]], "relaxed_in": "r²SCAN+rVV10", "starting_structure": "a calculated one from the Open Quantum Materials Database"}, "ground_state": {"method": "r²SCAN+rVV10", "program": "our DFT code", "energy_above_hull_meV_per_atom": 7, "magnetic_order": "none"}, "run_times": {"this_property": ["Our DFT code, r²SCAN+rVV10 single point with Bader charges (8 atoms, 200 k-points): 22 s on 4 vCPUs (AMD EPYC)."]}}